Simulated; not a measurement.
{"formula": "Fe2VO4", "space_group": "C2/m", "property": "refractive index and optical absorption", "method": {"name": "r²SCAN+U by independent particles, moved to HSE06's gap, without excitons, local fields, phonons or spin–orbit coupling", "program": "dft", "known_error": "We have no test on magnets, and in our tests on 54 other crystals with direct gaps over 1.2 eV, it missed the refractive index measured below the gap by 3% on average."}, "notes": ["HSE06 can hold up moments and open a false gap in a compound that is really a metal, as many with one d electron or a mixed valence are.", "The onsets share the error of HSE06's gap. In our tests on 44 magnetic insulators of 3d metals, HSE06 missed the measured gap, mostly an edge of absorption, by 0.7 eV on average, and was usually too wide.", "Coordinates of k are in the reciprocal axes of the conventional cell.", "The remaining notes are on the crystal's structure and ground state.", "In our tests on oxides, the gap in r²SCAN with a U missed measured ones by 0.5 eV on average, and was about as often too wide as too narrow.", "r²SCAN+U can choose the wrong magnetic order, or give one to a crystal that really has none.", "With a U, an order of the d orbitals can distort a crystal far more than it really does."], "caution": "Some of these results are doubtful; see the notes after them.", "values": {"refractive_index_at_long_wavelengths": 2.32, "electronic_permittivity": 5.37, "refractive_index_at_589_nm": 2.58, "refractive_index_at_589_nm_by_polarisation": {"at 3° from a": 2.49, "nearly perpendicular to the ab plane": 2.6, "along b": 2.66}, "birefringence_at_long_wavelengths": 0.09, "birefringence_at_589_nm": 0.174, "abbe_number": null, "onset_of_direct_absorption_at_1_per_μm_eV": 2.35, "onset_above_band_gap_eV": 0.89, "onset_of_direct_absorption_at_10_per_μm_eV": 2.48, "direct_absorption_at_589_nm_per_μm": 0, "efficiency_of_an_ideal_solar_cell_0.5_μm_thick_by_direct_absorption_percent": 8.6}, "structure": {"cell": {"a": 10.374, "b": 5.963, "c": 5.896, "beta": 124.36}, "sites": [["Fe", "2a", 0, 0, 0], ["Fe", "2c", 0, 0, 0.5], ["Fe", "4i", 0.3829, 0, 0.6314], ["V", "4e", 0.25, 0.25, 0], ["O", "4i", 0.2514, 0, 0.2387], ["O", "4i", 0.252, 0, 0.7732], ["O", "8j", 0.0146, 0.246, 0.7644]], "relaxed_in": "r²SCAN+U (U = 2.5 eV on Fe and 1 eV on V)", "starting_structure": "a calculated one from the Materials Project"}, "ground_state": {"method": "r²SCAN+U", "program": "dft", "energy_above_hull_meV_per_atom": 7, "magnetic_order": "ferrimagnetic"}, "notes_on_the_results": {"notes": ["Every transition is moved up by 1.22 eV, which makes the least direct gap 2.31 eV, as in HSE06. The band gap in HSE06 is 1.46 eV, and without a phonon or the flip of a spin nothing is absorbed between the two.", "The transition across r²SCAN+U's least direct gap, at the zone-boundary point k = (0.5, 0.5, −0.5), is forbidden or nearly so: its Kane energy 2|p|²/m is under 0.01 eV. No transition at that point up to 3.0 eV higher has a mean Kane energy of 1 eV.", "Some polarisation reaches 1 per μm at 2.33 eV, and at 2.48 eV all of them do, a spread of 0.15 eV. The first polarisation lies at 10° from c and the last nearly perpendicular to the bc plane, 74° apart.", "Up to 9 eV, the mean ε₂, smoothed by 0.1 eV, has peaks of 2.5 at 2.6 eV, 4.2 at 3.8 eV, 3.8 at 6.6 eV and 6.0 at 8.3 eV.", "The mean index rises by 0.3205 from 656 to 486 nm, for an Abbe number of 4.9, which doesn't count, since the crystal absorbs at or near those wavelengths.", "Sunlight (AM1.5G) offers 30.5 mA/cm² above the band gap of 1.46 eV, of which a film 500 nm thick on a mirror, with no reflection at its front, absorbs 8.3 by direct transitions. With only the radiative loss of a perfect absorber with that gap, a film's efficiency would be 8.6%. That is as uncertain as the absorption near the edge.", "The shift exceeds the gap that it corrects, so the strength of the absorption near the edge is uncertain. Where that absorption is strong, the index is uncertain too, even at long wavelengths. In a magnet one shift for all transitions is crude, and those within an ion's own shell, which colour many such crystals, are missing.", "The remaining notes are on the crystal's structure and ground state.", "The crystal's structure is within 0.1 Å of space group Imma.", "The crystal's relaxation began in space group Imma with 14 atoms in the primitive cell, and didn't keep that symmetry."]}, "run_times": {"this_property": ["HSE06 single point with band energies (14 atoms, 48 k-points, bands at 5 k-points, spin-polarised): 58 s on 16 vCPUs (AMD EPYC).", "r²SCAN+U single point with independent-particle optics (14 atoms, 245 k-points, 137 bands, k·p interpolation between the k-points, spin-polarised): 59 s on 16 vCPUs (AMD EPYC).", "r²SCAN+U single point with independent-particle optics (14 atoms, 245 k-points, 1 k-point for the optics, 48 empty bands, spin-polarised): 41 s on 16 vCPUs (AMD EPYC).", "Together these used 42 vCPU-minutes."]}}